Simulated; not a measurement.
{"formula": "CH6MnN10", "space_group": "P2_1/c", "property": "band gap", "method": {"name": "HSE06, without phonons or spin–orbit coupling", "program": "dft", "known_error": "We have no test on such magnets, and in our tests on 44 magnetic insulators of 3d metals HSE06 missed the measured gap by 0.7 eV on average."}, "notes": ["Whether the gap is direct is judged in the zone of the magnetic cell, which is twice as large as the crystal's primitive cell and folds its bands.", "Excitations within a partly filled d shell can absorb light far below this gap.", "The remaining notes are on the crystal's structure and ground state.", "r²SCAN makes azides too stable beside N₂. So an azide can seem stable though the real one would release energy by giving off N₂.", "r²SCAN+rVV10 can choose the wrong magnetic order, or give one to a crystal that really has none."], "caution": "The crystal's structure or ground state is in some doubt; see the notes after the results.", "structure": {"cell": {"a": 6.05, "b": 6.921, "c": 18.27, "beta": 101.86}, "sites": [["Mn", "4e", 0.1329, 0.2441, 0.3829], ["C", "4e", 0.3978, 0.2107, 0.666], ["N", "2a", 0, 0, 0], ["N", "2c", 0, 0, 0.5], ["N", "4e", 0.034, 0.5363, 0.2665], ["N", "4e", 0.0722, -0.0098, 0.4452], ["N", "4e", 0.1102, 0.0665, 0.2852], ["N", "4e", 0.1554, 0.0824, 0.9857], ["N", "4e", 0.1752, 0.5003, 0.3196], ["N", "4e", 0.2292, 0.6941, 0.6448], ["N", "4e", 0.3686, 0.7503, 0.6142], ["N", "4e", 0.4951, 0.7331, 0.9], ["N", "4e", 0.491, 0.1937, 0.4167], ["H", "4e", 0.2366, 0.1371, 0.6484], ["H", "4e", 0.3485, 0.6875, 0.3841], ["H", "4e", 0.3714, 0.1465, 0.1873], ["H", "4e", 0.4574, 0.6003, 0.9194], ["H", "4e", 0.3984, 0.195, 0.0572], ["H", "4e", 0.5112, 0.1275, 0.7084]], "relaxed_in": "r²SCAN+rVV10", "starting_structure": "a measured one from the Crystallography Open Database"}, "values": {"band_gap_eV": 4.0, "gap_type": "indirect", "least_direct_gap_eV": 4.07}, "ground_state": {"method": "r²SCAN+rVV10", "program": "dft", "energy_above_hull_meV_per_atom": 297, "band_gap_eV": 2.76, "magnetic_order": "antiferromagnetic"}, "notes_on_the_results": {"notes": ["The remaining notes are on the crystal's structure and ground state.", "Its volume ends 7% smaller than in the measured structure from which it began."]}, "run_times": {"this_property": ["HSE06 single point with band energies (144 atoms, 4 k-points, bands at 3 k-points, spin-polarised): 2.4 min on 32 vCPUs (AMD EPYC)."]}}